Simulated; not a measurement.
{"formula": "La2Au3Zn4Al", "space_group": "P-4m2", "property": "relaxed structure and formation energy", "method": {"name": "r²SCAN", "program": "our DFT code", "known_error": "On alloys and other crystals with few anions or none in our tests, it missed measured formation enthalpies by 0.05 eV per atom and volumes by 1.5% on average. Its competing phases and elements may have used any of our builds. Put on one zero, their energies agreed within 0.13 meV per atom in nine of ten, but about one magnetic run in fifty ended in another state."}, "notes": ["A learned potential took the relaxation's first steps, and DFT finished it. No distortion of lower symmetry was looked for, except any that an order of spins or orbitals brings, so the crystal may be unstable against one.", "The values with spin–orbit coupling rest on a further run, with no atom moved. All the others leave it out. In our tests on six compounds, our DFT code and VASP differed by 0.01 eV per atom on average in the coupling's effect on the formation energy.", "The hull is built from a list of measured and predicted phases of these elements, in the same method. Most of those were relaxed by a learned potential and then loosely by DFT, which in a few left the potential's cell as it was.", "In our tests the cohesive energies of 22 transition metals missed by 0.4 eV per atom on average, and a compound carries its elements' errors in proportion.", "The states at the Fermi level are averaged over about 0.1 eV.", "A label such as Au1 counts that element's sites, in the structure's order.", "The formation energy is relative to double hcp La, fcc Au, hcp Zn and fcc Al.", "Our list of phases has no other structure of this formula, so none was compared."], "structure": {"cell": {"a": 4.269, "c": 11.213}, "sites": [["La", "2g", 0, 0.5, 0.2494], ["Au", "1a", 0, 0, 0], ["Au", "2g", 0, 0.5, 0.6367], ["Zn", "1c", 0.5, 0.5, 0.5], ["Zn", "1d", 0, 0, 0.5], ["Zn", "2g", 0, 0.5, 0.8675], ["Al", "1b", 0.5, 0.5, 0]], "relaxed_in": "r²SCAN", "before_relaxation": {"source": "a calculated one from the Alexandria database", "space_group": "P-4m2", "cell": {"a": 4.259, "c": 11.53}, "sites": [["La", "2g", 0, 0.5, 0.2477], ["Au", "1a", 0, 0, 0], ["Au", "2g", 0, 0.5, 0.6407], ["Zn", "1c", 0.5, 0.5, 0.5], ["Zn", "1d", 0, 0, 0.5], ["Zn", "2g", 0, 0.5, 0.866], ["Al", "1b", 0.5, 0.5, 0]]}}, "values": {"formation_energy_eV_per_atom": -0.588, "energy_above_hull_meV_per_atom": 35, "cohesive_energy_eV_per_atom": 3.35, "band_gap_eV": 0.0, "states_at_fermi_level_per_eV_per_atom": 0.6, "unenhanced_sommerfeld_coefficient_mJ_per_K2_per_mol_of_atoms": 1.42, "density_g_per_cm3": 9.4, "volume_Å3_per_atom": 20.43, "magnetic_order": "none", "formation_energy_with_spin_orbit_eV_per_atom": -0.609, "band_gap_with_spin_orbit_eV": 0.0, "states_at_fermi_level_with_spin_orbit_per_eV_per_atom": 0.58, "dimensions_of_bonding": 3, "is_polar": false, "nearest_neighbours_Å": {"Au–Zn": 2.59, "Zn–Al": 2.6, "La–Au": 3.28}, "neighbours": {"La": "6 Au (4 at 3.28 and 2 at 3.52 Å), 8 Zn (4 at 3.29 and 4 at 3.53 Å) and 2 Al at 3.52 Å", "Au1": "4 Zn at 2.60 Å, 4 Al at 3.02 Å and 4 La at 3.52 Å [distorted cuboctahedron]", "Au2": "5 Zn (1 at 2.59 and 4 at 2.63 Å) and 4 La at 3.28 Å", "Zn1 and Zn2": "4 Au at 2.63 Å, 4 Zn at 3.02 Å and 4 La at 3.53 Å [distorted cuboctahedron]", "Zn3": "3 Au (1 at 2.59 and 2 at 2.60 Å), 2 Al at 2.60 Å and 4 La at 3.29 Å", "Al": "4 Zn at 2.60 Å, 4 Au at 3.02 Å and 4 La at 3.52 Å [distorted cuboctahedron]"}, "lowest_mixture_of_other_formulas": [{"formula": "La3Au5Zn6", "space_group": "Immm", "share_of_atoms": 0.425, "formation_energy_eV_per_atom": -0.622, "structure_is_by_analogy": true}, {"formula": "LaAu2Al2", "space_group": "P4/nmm", "share_of_atoms": 0.25, "formation_energy_eV_per_atom": -0.83, "structure_is_by_analogy": true}, {"formula": "La2Zn17", "space_group": "R-3m", "share_of_atoms": 0.216, "formation_energy_eV_per_atom": -0.298, "structure_is_from": "the Materials Project"}, {"formula": "La3Au4Zn2", "space_group": "C2/m", "share_of_atoms": 0.108, "formation_energy_eV_per_atom": -0.798, "structure_is_from": "OQMD"}], "energy_above_that_mixture_meV_per_atom": 35}, "notes_on_the_results": {"notes": ["No lower state came from starting with parallel or opposed spins."]}, "run_times": {"relaxation_and_ground_state": ["The learned potential PET-MAD, first guess at the structure, which DFT may not use (10 atoms): 17 s on 4 vCPUs (AMD EPYC).", "Our DFT code, r²SCAN single point, 9 runs: from 9 s (10 atoms, 144 k-points, light settings) to 44 s (20 atoms, 72 k-points, spin-polarised, light settings) on 4 vCPUs (AMD EPYC), summing to 3.6 min.", "Our DFT code, r²SCAN single point, 2 runs (20 atoms, 72 k-points, spin-polarised, light settings): 19 to 24 s each on 16 vCPUs (AMD EPYC).", "Our DFT code, r²SCAN relaxation (10 atoms, 196 k-points, 4 steps): 12 s on 16 vCPUs (AMD EPYC).", "Our DFT code, r²SCAN single point with band energies (10 atoms, 256 k-points, bands at 121 k-points): 14 s on 16 vCPUs (AMD EPYC).", "Our DFT code, r²SCAN single point with density of states (10 atoms, 147 k-points, 1,176-point k-mesh for the density of states): 13 s on 16 vCPUs (AMD EPYC).", "Our DFT code, r²SCAN+SOC single point with density of states (10 atoms, 147 k-points, 1,176-point k-mesh for the density of states): 34 s on 16 vCPUs (AMD EPYC).", "Together these used 46 vCPU-minutes."]}}